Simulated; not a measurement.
{"formula": "HfTiCo2Ir2Ga2", "space_group": "P-4m2", "property": "electric field gradients and quadrupole couplings", "method": {"name": "r²SCAN", "program": "dft", "known_error": "In our tests on 74 crystals, none a known magnet or with a U, 83 quadrupole couplings lay typically 10% from the measured ones, but small ones can be far off, and in four salts with nearly degenerate d orbitals Fe's Mössbauer splittings were mostly 1.6 to 3 times too large."}, "notes": ["Spin–orbit coupling is left out, which can move the gradients at and beside Hf and Ir. In our tests it moved some heavy elements' by next to nothing, and Bi's in Bi₂Se₃ by over half.", "The gradients are those of the magnetic state, whose order, uneven filling of the orbitals or slight distortion can give a site a gradient or an asymmetry that the structure's symmetry forbids.", "The remaining notes are on the crystal's structure and ground state.", "r²SCAN can give a metal moments that are too large, or that the real one lacks, and can choose the wrong order."], "caution": "Some of these results are doubtful; see the notes after them.", "values": {"sites": null}, "structure": {"cell": {"a": 4.302, "c": 6.135}, "sites": [["Hf", "1a", 0, 0, 0], ["Ti", "1c", 0.5, 0.5, 0.5], ["Co", "2g", 0, 0.5, 0.2608], ["Ir", "2g", 0, 0.5, 0.7399], ["Ga", "1b", 0.5, 0.5, 0], ["Ga", "1d", 0, 0, 0.5]], "relaxed_in": "r²SCAN", "starting_structure": "a calculated one from the Open Quantum Materials Database"}, "ground_state": {"method": "r²SCAN", "program": "dft", "energy_above_hull_meV_per_atom": 0, "magnetic_order": "antiferromagnetic"}, "notes_on_the_results": {"notes": ["The gradients are for atoms at rest. Vzz is the tensor's principal value of largest size, in 10²¹ V/m², and η its asymmetry. C_Q is the size of eQVzz/h, for ¹⁹¹Ir, which has spin 3/2 and Q = +816 mb (Stone, IAEA, INDC(NDS)-0833, 2021). A site's number counts its element's sites in the structure's order. None is given as a value, since a gradient at Ir didn't settle.", "The gradient at Ir didn't settle, since its Vzz of about +0.61 changes by 0.16 on a coarser mesh of k-points.", "Vzz at other sites: Hf −0.73, Ti +0.20, Co −0.10, Ga1 +0.76, Ga2 −0.44.", "At another element's site that isn't called unsure, a coarser mesh of k-points may change the gradient by up to a quarter, or by 0.04 × 10²¹ V/m² where it is small."]}, "run_times": {"this_property": ["r²SCAN single point with electric field gradients, 2 runs (8 atoms, spin-polarised, 800 eV cutoff): 3.6 min (1,694 k-points) and 5.7 min (3,528 k-points) on 16 vCPUs (AMD EPYC)."]}}